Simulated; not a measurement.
{"film": "TaN", "face": "ε-TaN(10-11)", "precursor": "Ta((CH3)3CN)(N(CH3)2)3", "co_reactants": ["NH3", "H2"], "about": "A calculated cycle of thermal atomic layer deposition (ALD), in growth on one face of the film itself, so it says nothing of nucleation on another material. Its values are calculated, and use a measurement only where they say so. The precursor and the process may never have been tried, and volatility wasn't calculated. * marks an adsorbed species, (g) a gas and (s) a solid. Formulas show which atoms are joined, and no multiple bonds.", "caveat": "In rev-vdW-DF2's tests of this slab with Cl, CO and an adatom, a finer k-mesh than the energies' moved an energy of adsorption by up to 0.02 eV (0.7%), a wider cell (where the site was the same) by 0.006 eV (0.3%), and more held layers by 0.03 eV (1.1%), where the percentages are of those energies' mean size. Vibrations are taken on a rigid slab, so by the reduced mass the stretch of a bond to one of its N, other than H's, can be a quarter or more too low. The film is taken to be this form of the crystal, though it may grow in another, or be amorphous.", "series": ["Thermal ALD on ε-TaN(10-11) with NH3 and then H2, in which the metal's precursor changes", "Thermal ALD on ε-TaN(10-11) from Ta((CH3)3CN)(N(CH3)2)3, in which the co-reactant changes", "Thermal ALD from Ta((CH3)3CN)(N(CH3)2)3 and NH3 and then H2, in which the film or its face changes"], "conditions": "Ta((CH3)3CN)(N(CH3)2)3 at 10 Pa for 2 s, then NH3 at 100 Pa for 10 s, then H2 at 100 Pa for 10 s, each followed by 5 s in vacuum.", "method": {"slab": "The slab was cut from the crystal at rev-vdW-DF2's lattice (a = 5.210, c = 2.913 Å), and is 9.2 Å thick, with its lowest 58% of atoms held and N outermost. In rev-vdW-DF2 it had the lowest surface energy of 12 endings with the film's own formula, of 4 low-index faces that aren't polar, each in its smallest cell.", "dft": "Plane-wave PAW DFT in our DFT code. Each adsorbed fragment and each step was calculated alone on a slab about 11 to 14 Å wide. Learned potentials proposed poses and paths, and rev-vdW-DF2 gave the structures and the adsorbates' harmonic vibrations. r²SCAN+rVV10, optB88-vdW and RPBE are single points on those. optB88-vdW is close kin to rev-vdW-DF2, so their agreement shows little. RPBE has no dispersion, and can leave a molecule unbound on those structures, which acts as a false barrier to its landing, so its kinetics means little for bulky precursors.", "network": "The steps were listed by rule: the loss of each ligand, the scissions of small fragments, chosen transfers of H and of ligands, and the ways to volatile products. A step outside that list may be faster. A metal complex or silane that any of our cycles doses is taken only in the pose in which it lands, even where a step makes it on the face. Some have a form that is lower by 0.2 to about 2 eV, so such a step can be far too slow. A larger ligand breaks down only by the one or two routes that a rough search with the learned potential PET-MAD found easiest, and takes H in one order. That choice matters: for one Ru precursor, adding other cycles' carbon fragments cut the growth 7 to 600 times, and the precursor's own deposition thousands of times. On a nitride the metal can also take one NH3, or a fragment of it, which may have fewer H as ligands leave. It keeps that while its other ligands leave in one assumed order. The metal and its N then join a nitride as at a kink, bare or with one adsorbed O, or in the further run with one halogen, and nitrides can grow in every run. No N bridges two adsorbed metal atoms, and the slab's own N can be bonded to, but leaves only by way of the solid. An amine or a hydrazine gives the metal N only by breaking on the face. For crowding, species with only N, H and the metal count as a co-reactant's, whichever reactant brought their N.", "rates": "Harmonic transition-state theory, on the adsorbates' own modes less a saddle's lowest, with those under 50 cm⁻¹ raised to that, and ideal gases with their full entropy. There's no tunnelling, and equivalent paths count once. Diffusion and a molecule's landing in its adsorbed state are assumed to have no barrier. An atom joins or leaves a solid, with no barrier, as a bare adatom. On a flat face a lone one usually lies well above the solid, so the last ligand may leave more easily at a real step or island. A metal atom can also do so with one of the face's O, as at a kink, and in a further run with one halogen. Either can give etching, which may or may not be real. Where DFT's layers of a compound film's own elements, or of Al or Zn, gather into islands, atoms also pass straight between those and the solids, which can speed etching as well as growth, though a step's values are a lone adatom's. Other atoms first have to leave theirs.", "simulation": "Our own mean-field rate equations, with 15 sites a nm² and nothing fitted to measurements, ran from the clean face for up to 100 cycles. Residues can go on building up for thousands, so even a growth that isn't marked as still changing may later fall, or stop. By-products never return, one with a metal, Si or B but no C or H leaves no faster than its vapour pressure in that functional allows (where it isn't also a reactant, and the calculated solids and 100 Pa of O2 can make it up; RPBE's is often many powers of ten above the others', and can give false etching), and the face keeps its structure. In a cycle, residues stay on top and block the face, and a solid that their chemical potentials favour is only noted. The precursor was also run by itself, on the steps that all its cycles on this face share, and once more with its metal's carbides, nitrides, oxides and phosphides free to grow and one atomic layer of the film within reach. Any carbon of its own can also become graphite, with no barrier, in a third such run, and in no other. In those three its own O, and its N except on a nitride, are crowded as its other fragments are. No other solid has a surface of its own, so the model can miss the growth of an oxide that ends a real window. The cycles ended sooner only where they repeated exactly, or were very slow to integrate. Any others are marked as still changing if their deposit varied by over 5% plus 0.005 atoms a nm² in the last 30, unless they swing. A swing's mean can depend on the time steps. The metal and each calculated compound of the film's two elements can grow, with no barrier to nucleation or to mixing, though a bare metal atom reaches a compound only through its pure solid, and one atomic layer of the earlier film can react in each cycle, or in the whole of a reactant's run by itself. Many windows rest on that depth. Bare foreign adatoms that are under 1e-20 a site name no solid, unless the face also holds islands of them, or bare carbon chains.", "crowding": "A fragment's binding weakens as in DFT's layers of it, or of one with the same two or more atoms other than H, and steeply beyond the densest, which a small cell can make too sharp for a large ligand. Any other, and NH3, is raised by the layer's spreading pressure times its van der Waals footprint, and if it's volatile by at most its binding. Any attraction in DFT's layers is left out, unless single atoms gather into islands. A gas with a calculated vapour pressure counts as volatile above 1e-4 Pa, a sharp switch that can itself start or stop the growth. Only this cycle's own layers lend their curves, so another cycle on this face may crowd the same fragment differently. A molecule that may lie on top of the layer takes almost no room, so one that evaporates slowly can pile up past a layer. A metal complex's saddle is raised as its reactants are, and any other by the mean of its two sides. There are no hydrogen bonds between unlike species, so NH3 and H2O are hindered too much. In 5678 of our rev-vdW-DF2 calculations of a fragment or a saddle in a layer of another, made after this rule was chosen, the mean rise was 0.52 eV, and 0.80 eV by this rule, whose mean error was 0.50 eV (77% of the rises' mean size). 40% of those layers were of O, CO, Cl or F, and 75% on pure metals. A full layer can jam, since a step's products need their whole size in it, which can give a false lack of growth. Growth can be very sensitive to those sizes: making one residue 7% smaller cut one cycle's a hundredfold, and giving fragments that differ only in H their own sizes, in place of one, moved some onsets by over 200 K, in several functionals alike. The model also assumes that H crowds only H, that bare metal atoms crowd only each other, that a co-reactant's own O, N, halogen, Si, B, Al or Zn species crowd only each other (but for O beside a halide or oxide precursor), and that all the rest crowd each other. In DFT's layers those groups do crowd each other. The assumption stands in for a real layer's defects and for reactions on top of it, so the groups' amounts can add up to more than a real face holds. One further run has a single group. Where a layer was calculated in two cells, and its lone fragment binds more strongly in the wider one than in the narrower, that gain is left out, as is any smaller repulsion."}, "checks_against_measurements": ["This model missed our pass mark against published processes (70% of each outcome right, and temperatures within 50 K, better than guessing their median and 75% in order). So did an earlier version, whose cases guided its changes. It ran at its own doses, on flat faces, and is fitted to no case, but wasn't built blind to any. Growth counted, self-limited or not, at any temperature that the paper tried, unless one foreign solid stayed favoured. The figures are rev-vdW-DF2's. Its new cases are too few for a pass. Of 6 processes that grew the metal, it grew it in 3, but all of those are just old cases with one more dose. In 6 that grew an oxide or a nitride, it grew no metal, but nothing else either. For 7 precursors, its temperatures of decomposition were a mean 219 K from the published ones (42% of the absolute temperature; +162 K with its sign), or 120 K (23%; +40 K) if their carbon can become graphite, against 85 K for guessing their median. Many of the published ones are only upper bounds, and one is disputed. On the old cases, which are no test of the changes, it grew the metal in 19 of the 24 that did (RPBE in 4, and rev-vdW-DF2 in 2 if every adsorbate crowds every other), and wrongly in 3 of the 11 that didn't. It was off by 78 K (16%; +58 K) in 18 lowest reported temperatures of growth, against 47 K for guessing, and by 267 K (50%; +255 K) in 8 of decomposition, or 126 K (24%; +37 K) with graphite, against 86 K. Temperatures outside 50 to 650 °C count as those ends, and without graphite 9 of the 15 precursors didn't decompose below 650 °C. Most of the processes that grew the metal burn the ligands of Ru, Rh or Ir, and none confirms the model's growth from a chloride, or of a silicide or an aluminide.", "The model also missed our pass mark on published processes for Co, Cu, Ni, Pt, W and four nitrides, with no silicide or aluminide among them. They were listed beforehand, but the model was then changed after runs on closely related cycles, and a few weren't calculated. In rev-vdW-DF2 it grew the metal in 13 of 15 that did (7 if every adsorbate crowds every other, and 4 in RPBE), though two of those were only a Cu precursor's own decomposition. The count stayed at 13 until more of nitrogen's steps were added, which made it 14, but that came after these results had been seen, so the gain is no test. It grew the metal in just 2 of 12 more that had been set aside as poorer tests. It grew a conducting nitride in 2 of 10 that did, and only from 450 °C. Of 28 that gave an oxide, another nitride or nothing, it wrongly grew the conductor in 11 (4 with that crowding), and nothing in 14. With O₂ or O₃ as the only co-reactant, all 12 processes of Co, Cu, Ni and W really gave oxides, but it gave the metal in 7. It was off by a mean 122 K (23% of the absolute temperature; +89 K with its sign) in 11 lowest reported temperatures of growth, most of all on the nitrides, against 79 K for guessing their median. In 11 temperatures of decomposition, many only bounds and none on Cu or Ni, it was off by 264 K (51%; +264 K), or 135 K (26%; +84 K) with graphite, against 66 K. Those figures count as 650 °C the 2 that didn't grow below that, and the 7 that didn't decompose (1 with graphite).", "Against the tabulated enthalpies of 26 whole reactions of 12 precursors (halides, carbonyls and RuO₄), for each molecule of precursor, the mean absolute error was 1.57 eV (47% of the mean size) in rev-vdW-DF2, 1.59 (47%) in r²SCAN+rVV10, 1.94 (57%) in optB88-vdW and 1.76 (52%) in RPBE. Every one was too far uphill in every method, so the methods' spread doesn't show this error. VASP repeated three of them in all but RPBE, and was a further 0.05 to 0.36 eV uphill (2% to 13% of the error). In rev-vdW-DF2, 93 differences between them of over 0.3 eV (5.1 on average) were 15% off, and 95% had the right sign. So rev-vdW-DF2 missed our pass mark (0.5 eV and 15%). For 3 that burn two precursors' ligands, the mean absolute error was 5.53 eV (8.9% of the mean size) in rev-vdW-DF2, 4.46 (7.1%) in r²SCAN+rVV10, 5.67 (9.1%) in optB88-vdW and 4.88 (7.8%) in RPBE. So rev-vdW-DF2 missed our pass mark (the same).", "Against 15 barriers of small molecules on Ru, Rh, Ir and NiAl, derived from measurements (three are those of functionals that match molecular beams, one of them RPBE), the mean absolute error was 0.41 eV (46% of the mean size) in rev-vdW-DF2, 0.50 (55%) in r²SCAN+rVV10, 0.35 (39%) in optB88-vdW and 0.16 (18%) in RPBE. On average rev-vdW-DF2 put the 7 from the gas 0.56 eV (77%) too low, the 5 splittings on the surface 0.29 eV (31%) too low and the 3 recombinations 0.28 eV (22%) too high. In rev-vdW-DF2, 29 differences between them of over 0.2 eV (0.87 on average) were 58% off, and 86% had the right sign. So rev-vdW-DF2 missed our pass mark (0.2 eV and 25%, with differences under 50% off and 85% right in sign). RPBE met it. Trends between faces are barely tested. No measured case had a halogen, a precursor or a large ligand, or was on Mo or a silicide.", "Against 9 binding energies of H, O and small molecules on Ru, Rh and Ir, derived from measurements, the mean absolute error was 0.33 eV (29% of the mean size) in rev-vdW-DF2, 0.49 (43%) in r²SCAN+rVV10, 0.33 (29%) in optB88-vdW and 0.29 (25%) in RPBE. In rev-vdW-DF2, all of them were too strong. RPBE's error is mostly that of NH₃ and two alkanes, which it binds too weakly or not at all. In rev-vdW-DF2, 7 differences between them of over 0.2 eV (0.61 on average) were 25% off, and 100% had the right sign. So rev-vdW-DF2 missed our pass mark (0.2 eV and 25%, with differences under 50% off and 85% right in sign). Trends between faces are barely tested. No measured case had a halogen, a precursor or a large ligand, or was on Mo or a compound."], "this_network": {"fragments": 115, "steps": {"with a saddle": 213, "with no saddle on their lowest proposed path": 3, "with an estimated top": 4, "dropped, since a fragment of theirs falls apart by itself": 1, "left out for want of a value": 4}, "layers": 14, "left_out": ["Ta((CH3)3CNH)N* + H* → TaN* + (CH3)3CNH2*", "Ta((CH3)3CN)(N(CH3)2)3* + H* → Ta((CH3)3CN)(N(CH3)2)2* + HN(CH3)2*", "Ta((CH3)3CN)(NH)* → Ta((CH3)3CN)* + NH*", "Ta((CH3)3CN)N* → Ta((CH3)3CN)* + N*"]}, "how_steps_are_given": "Each functional's list is the reaction energy and the barrier (electronic, in eV), and log10 of the rate constant per second at 200, 300 and 400 °C. All are for the bare face, and count from reactants that lie apart, so crowding changes them. A rate is the constant times each reactant's coverage, and a landing's is for one site at its dose's pressure. The bonds and the prefactor are rev-vdW-DF2's, and the prefactor goes with the electronic barrier at 300 °C. The lists of fastest steps rank only scissions, chosen transfers and desorption, and not additions or most other reverse steps, which may be faster.", "cycle": {"simulation": "rev-vdW-DF2's at 350 °C", "outcome": "self-limited growth; a dose converts or removes nearly all of the main solid within reach, so the amounts may depend on that assumed depth", "its last cycle's balance for each Ta atom, to two figures, without traces but with side reactions, which an endless supply of gas can make huge": "Ta((CH3)3CN)(N(CH3)2)3(g) + 260 NH3(g) → 0.0073 Ta4N5(s) + 0.045 Ta5N6(s) + 0.74 TaN(s) + CH3C(CH2)CH3(g) + 0.096 C2H4(g) + 4 HCN(g) + 390 H2(g) + 130 N2(g) + 1.8 CH4(g)", "route": "One closed route along that cycle's net flows, for one unit of TaN. Others run beside it, so its net reaction needn't be the balance. On balance this route takes up no H2.", "net": {"reaction": "Ta((CH3)3CN)(N(CH3)2)3(g) + 3 NH3(g) → TaN(s) + CH3C(CH2)CH3(g) + 6 HCN(g) + 11 H2(g)", "electronic energy, and free energy at 200, 300 and 400 °C with each gas at 1 bar, in eV": {"rev-vdW-DF2": [13.01, 1.32, -0.55, -2.45], "r²SCAN+rVV10": [14.49, 2.8, 0.93, -0.97], "optB88-vdW": [12.59, 0.9, -0.97, -2.87], "RPBE": [11.79, 0.11, -1.77, -3.66]}, "agreement": "The functionals disagree on the sign at 300 °C, where they differ by up to 2.70 eV, or 256% of its mean size."}, "doses": [{"dose": "Ta((CH3)3CN)(N(CH3)2)3", "sum": "Ta((CH3)3CN)(N(CH3)2)3(g) → TaN(s) + CH3C(CH2)CH3(g) + 3 HCN(g) + 13/2 H2(g) + 3 CH*", "steps": [{"step": "Ta((CH3)3CN)(N(CH3)2)3(g) → Ta((CH3)3CN)(N(CH3)2)3*", "rev-vdW-DF2": [-4.03, 0.0, 3.6, 3.6, 3.5], "r²SCAN+rVV10": [-4.59, 0.0, 3.6, 3.6, 3.5], "optB88-vdW": [-4.31, 0.0, 3.6, 3.6, 3.5], "RPBE": [-1.04, 0.0, 3.6, 2.1, 1.0]}, {"step": "Ta((CH3)3CN)(N(CH3)2)3* → Ta((CH3)3CN)(N(CH3)2)2* + N(CH3)2*", "rev-vdW-DF2": [-1.96, 0.05, 13.0, 13.0, 13.0], "r²SCAN+rVV10": [-2.07, 0.08, 12.7, 12.8, 12.9], "optB88-vdW": [-1.94, 0.04, 13.0, 13.1, 13.1], "RPBE": [-1.86, 0.0, 13.0, 13.1, 13.1], "bonds_at_the_saddle": "Ta–N 2.89 Å", "log10_prefactor": 13.5}, {"step": "N(CH3)2* → CH3NCH2* + H*", "times": "3", "rev-vdW-DF2": [-1.17, 0.94, 3.9, 5.5, 6.5], "r²SCAN+rVV10": [-1.27, 1.02, 3.2, 4.8, 6.0], "optB88-vdW": [-1.09, 1.0, 3.4, 5.0, 6.1], "RPBE": [-0.79, 1.09, 2.4, 4.2, 5.4], "bonds_at_the_saddle": "C–H 1.78 Å", "log10_prefactor": 13.7}, {"step": "CH3NCH2* → CH3NCH* + H*", "times": "3", "rev-vdW-DF2": [-0.72, 0.47, 8.9, 9.6, 10.1], "r²SCAN+rVV10": [-0.78, 0.53, 8.3, 9.1, 9.7], "optB88-vdW": [-0.72, 0.47, 8.9, 9.6, 10.1], "RPBE": [-0.63, 0.62, 7.4, 8.3, 9.0], "bonds_at_the_saddle": "C–H 1.70 Å", "log10_prefactor": 13.7}, {"step": "CH3NCH* → CH2NCH* + H*", "times": "3", "rev-vdW-DF2": [-0.49, 1.21, 0.9, 2.9, 4.3], "r²SCAN+rVV10": [-0.57, 1.21, 0.9, 2.9, 4.4], "optB88-vdW": [-0.49, 1.29, 0.0, 2.2, 3.7], "RPBE": [-0.3, 1.37, -0.8, 1.5, 3.1], "bonds_at_the_saddle": "C–H 1.44 Å", "log10_prefactor": 13.6}, {"step": "CH2NCH* → CH2NC* + H*", "times": "3", "rev-vdW-DF2": [0.2, 1.22, 1.4, 3.5, 5.0], "r²SCAN+rVV10": [0.31, 1.34, 0.2, 2.5, 4.1], "optB88-vdW": [0.18, 1.21, 1.6, 3.6, 5.1], "RPBE": [0.16, 1.15, 2.3, 4.2, 5.6], "bonds_at_the_saddle": "C–H 1.75 Å", "log10_prefactor": 14.3}, {"step": "CH2NC* → CN* + CH2*", "times": "3", "rev-vdW-DF2": [-0.87, 0.96, 3.8, 5.5, 6.7], "r²SCAN+rVV10": [-0.98, 0.91, 4.3, 5.9, 7.0], "optB88-vdW": [-0.86, 0.91, 4.3, 5.9, 7.1], "RPBE": [-0.82, 1.01, 3.3, 5.1, 6.3], "bonds_at_the_saddle": "N–C 2.11 Å", "log10_prefactor": 13.9}, {"step": "CH2* → CH* + H*", "times": "3", "rev-vdW-DF2": [-0.75, 0.37, 9.6, 10.2, 10.6], "r²SCAN+rVV10": [-0.84, 0.37, 9.6, 10.2, 10.6], "optB88-vdW": [-0.77, 0.36, 9.7, 10.3, 10.7], "RPBE": [-0.71, 0.38, 9.5, 10.1, 10.6], "bonds_at_the_saddle": "C–H 1.66 Å", "log10_prefactor": 13.5}, {"step": "CN* + H* → HCN*", "times": "3", "rev-vdW-DF2": [0.04, 1.09, 2.1, 4.1, 5.4], "r²SCAN+rVV10": [-0.03, 1.1, 1.9, 3.9, 5.3], "optB88-vdW": [0.06, 1.09, 2.1, 4.0, 5.4], "RPBE": [0.06, 1.11, 1.9, 3.9, 5.3], "bonds_at_the_saddle": "C–H 1.75 Å", "log10_prefactor": 13.6}, {"step": "HCN* → HCN(g)", "times": "3", "rev-vdW-DF2": [3.3, 3.3, -17.3, -11.3, -7.1], "r²SCAN+rVV10": [3.65, 3.65, -21.1, -14.4, -9.7], "optB88-vdW": [3.25, 3.25, -16.8, -10.9, -6.7], "RPBE": [2.44, 2.44, -8.3, -3.8, -0.7], "log10_prefactor": 17.7}, {"step": "2 H* → H2(g)", "times": "13/2", "note": "No minimum was found for H2*, whose pieces stand for it.", "rev-vdW-DF2": [1.92, 1.92, -4.5, -1.0, 1.4], "r²SCAN+rVV10": [2.09, 2.09, -6.3, -2.5, 0.2], "optB88-vdW": [1.9, 1.9, -4.3, -0.9, 1.6], "RPBE": [1.61, 1.61, -1.2, 1.7, 3.8], "log10_prefactor": 15.9}, {"step": "Ta((CH3)3CN)(N(CH3)2)2N* → Ta((CH3)3CN)(N(CH3)2)N* + N(CH3)2*", "rev-vdW-DF2": [-0.95, 0.3, 7.8, 8.4, 8.8], "r²SCAN+rVV10": [-1.02, 0.31, 7.6, 8.2, 8.6], "optB88-vdW": [-0.84, 0.39, 6.8, 7.6, 8.1], "RPBE": [-0.71, 0.84, 2.1, 3.6, 4.7], "bonds_at_the_saddle": "Ta–N 3.05 Å", "log10_prefactor": 11.0}, {"step": "Ta((CH3)3CN)(N(CH3)2)N* → Ta((CH3)3CN)N* + N(CH3)2*", "rev-vdW-DF2": [0.09, 0.97, 2.5, 4.2, 5.5], "r²SCAN+rVV10": [0.2, 1.06, 1.5, 3.4, 4.8], "optB88-vdW": [0.08, 0.93, 2.9, 4.6, 5.8], "RPBE": [0.0, 0.9, 3.2, 4.8, 6.0], "bonds_at_the_saddle": "Ta–N 2.85 Å", "log10_prefactor": 12.8}, {"step": "Ta((CH3)3CN)N* → TaN* + (CH3)3CN*", "note": "Its lowest proposed path only rose, with no saddle, so the barrier is a lower bound for that path.", "rev-vdW-DF2": [-0.11, 1.17, -0.3, 1.9, 3.4], "r²SCAN+rVV10": [-0.18, 1.31, -1.7, 0.7, 2.4], "optB88-vdW": [-0.24, 1.16, -0.1, 2.0, 3.5], "RPBE": [-0.03, 1.54, -4.2, -1.4, 0.6], "log10_prefactor": 12.2}, {"step": "(CH3)3CN* → CH3C(CH2)(CH3)N* + H*", "rev-vdW-DF2": [-0.48, 1.1, 1.6, 3.4, 4.7], "r²SCAN+rVV10": [-0.53, 1.16, 1.0, 3.0, 4.3], "optB88-vdW": [-0.47, 1.19, 0.6, 2.6, 4.0], "RPBE": [-0.33, 1.22, 0.3, 2.4, 3.8], "bonds_at_the_saddle": "C–H 1.50 Å", "log10_prefactor": 13.1}, {"step": "CH3C(CH2)(CH3)N* → CH3C(CH2)CH3* + N*", "rev-vdW-DF2": [-0.39, 0.71, 6.2, 7.5, 8.4], "r²SCAN+rVV10": [-0.48, 0.76, 5.6, 7.0, 8.0], "optB88-vdW": [-0.35, 0.66, 6.7, 7.9, 8.7], "RPBE": [-0.23, 0.6, 7.3, 8.4, 9.2], "bonds_at_the_saddle": "C–N 2.24 Å", "log10_prefactor": 13.7}, {"step": "Ta((CH3)3CN)(N(CH3)2)2* + N* → Ta((CH3)3CN)(N(CH3)2)2N*", "note": "Its lowest proposed path had no saddle. Any further barrier is the height of a pose on that path over the lowest one.", "rev-vdW-DF2": [0.24, 0.81, 3.6, 5.3, 6.4], "r²SCAN+rVV10": [0.32, 0.91, 2.5, 4.4, 5.6], "optB88-vdW": [0.27, 0.86, 3.1, 4.8, 6.0], "RPBE": [-0.07, 0.94, 2.3, 4.2, 5.5], "log10_prefactor": 12.4}, {"step": "CH3C(CH2)CH3* → CH3C(CH2)CH3(g)", "rev-vdW-DF2": [1.93, 1.93, -2.0, 1.5, 3.9], "r²SCAN+rVV10": [2.23, 2.23, -5.2, -1.2, 1.7], "optB88-vdW": [1.9, 1.9, -1.7, 1.7, 4.1], "RPBE": [0.57, 0.57, 12.5, 13.1, 13.1], "log10_prefactor": 18.4}, {"step": "TaN* → TaN(s), as at a kink, with no saddle by assumption", "reaction_energy_eV": {"rev-vdW-DF2": -1.39, "r²SCAN+rVV10": -1.53, "optB88-vdW": -1.29, "RPBE": -1.14}}]}, {"dose": "NH3", "sum": "3 NH3(g) + 3 CH* → 3 HCN(g) + 9/2 H2(g)", "steps": [{"step": "NH3(g) → NH3*", "times": "3", "rev-vdW-DF2": [-1.69, 0.0, 5.3, 5.2, 5.2], "r²SCAN+rVV10": [-1.84, 0.0, 5.3, 5.2, 5.2], "optB88-vdW": [-1.72, 0.0, 5.3, 5.2, 5.2], "RPBE": [-1.22, 0.0, 5.3, 5.2, 5.2]}, {"step": "NH3* → NH2* + H*", "times": "3", "rev-vdW-DF2": [-1.23, 0.82, 5.1, 6.3, 7.1], "r²SCAN+rVV10": [-1.3, 0.83, 4.9, 6.1, 7.0], "optB88-vdW": [-1.26, 0.85, 4.7, 6.0, 6.9], "RPBE": [-1.04, 0.94, 3.7, 5.2, 6.2], "bonds_at_the_saddle": "N–H 1.40 Å", "log10_prefactor": 13.4}, {"step": "NH2* + CH* → CHNH2*", "times": "3", "rev-vdW-DF2": [1.52, 1.93, -7.5, -3.9, -1.3], "r²SCAN+rVV10": [1.72, 2.14, -9.7, -5.7, -2.9], "optB88-vdW": [1.6, 1.99, -8.1, -4.4, -1.8], "RPBE": [1.52, 1.9, -7.2, -3.6, -1.1], "bonds_at_the_saddle": "C–N 1.92 Å", "log10_prefactor": 13.1}, {"step": "CHNH2* → CHNH* + H*", "times": "3", "rev-vdW-DF2": [-1.36, 0.73, 6.3, 7.4, 8.2], "r²SCAN+rVV10": [-1.51, 0.76, 6.0, 7.2, 8.0], "optB88-vdW": [-1.36, 0.79, 5.7, 6.9, 7.8], "RPBE": [-1.13, 0.89, 4.6, 6.0, 7.0], "bonds_at_the_saddle": "N–H 1.31 Å", "log10_prefactor": 13.9}, {"step": "CHNH* → HCN* + H*", "times": "3", "rev-vdW-DF2": [-0.45, 1.15, 2.3, 4.2, 5.5], "r²SCAN+rVV10": [-0.49, 1.21, 1.6, 3.6, 5.0], "optB88-vdW": [-0.46, 1.22, 1.6, 3.6, 5.0], "RPBE": [-0.34, 1.15, 2.2, 4.1, 5.5], "bonds_at_the_saddle": "N–H 1.34 Å", "log10_prefactor": 14.3}, {"step": "HCN* → HCN(g)", "times": "3", "values": "as above"}, {"step": "2 H* → H2(g)", "times": "9/2", "values": "as above"}]}]}, "competing_reactions": {"fastest_steps_of_each_reactant_and_ligand": {"Ta((CH3)3CN)(N(CH3)2)3*": [{"step": "Ta((CH3)3CN)(N(CH3)2)3* → Ta((CH3)3CN)(N(CH3)2)2* + N(CH3)2*", "values": "as above"}, {"step": "Ta((CH3)3CN)(N(CH3)2)3* → Ta((CH3)3CN)(CH3NCH2)(N(CH3)2)2* + H*", "rev-vdW-DF2": [-0.95, 0.29, 11.6, 11.9, 12.1], "r²SCAN+rVV10": [-1.01, 0.27, 11.9, 12.1, 12.3], "optB88-vdW": [-0.9, 0.38, 10.7, 11.2, 11.5], "RPBE": [-0.85, 0.37, 10.9, 11.3, 11.6], "bonds_at_the_saddle": "C–H 1.43 Å", "log10_prefactor": 14.5}, {"step": "Ta((CH3)3CN)(N(CH3)2)3* → Ta(CH3C(CH2)(CH3)N)(N(CH3)2)3* + H*", "rev-vdW-DF2": [-0.73, 0.43, 9.9, 10.4, 10.7], "r²SCAN+rVV10": [-0.82, 0.35, 10.7, 11.0, 11.2], "optB88-vdW": [-0.75, 0.52, 8.9, 9.5, 10.0], "RPBE": [-0.53, 0.68, 7.2, 8.1, 8.8], "bonds_at_the_saddle": "C–H 1.46 Å", "log10_prefactor": 14.1}, {"step": "Ta((CH3)3CN)(N(CH3)2)3* → Ta((CH3)3CN)(N(CH3)2)3(g)", "rev-vdW-DF2": [4.03, 4.03, -19.0, -11.8, -6.7], "r²SCAN+rVV10": [4.59, 4.59, -25.0, -16.7, -10.9], "optB88-vdW": [4.31, 4.31, -22.0, -14.2, -8.8], "RPBE": [1.04, 1.04, 12.8, 13.1, 13.1], "log10_prefactor": 23.7}], "NH3*": [{"step": "NH3* + N* → NH2* + NH*", "rev-vdW-DF2": [-1.19, 0.25, 10.9, 11.1, 11.2], "r²SCAN+rVV10": [-1.27, 0.26, 10.7, 11.0, 11.1], "optB88-vdW": [-1.19, 0.29, 10.4, 10.7, 10.9], "RPBE": [-1.02, 0.39, 9.4, 9.8, 10.2], "bonds_at_the_saddle": "N–H 1.34 Å, N–H 1.34 Å", "log10_prefactor": 13.2}, {"step": "NH3* + NH* → 2 NH2*", "rev-vdW-DF2": [-0.59, 0.72, 5.4, 6.5, 7.2], "r²SCAN+rVV10": [-0.64, 0.74, 5.2, 6.3, 7.1], "optB88-vdW": [-0.6, 0.77, 4.8, 6.0, 6.9], "RPBE": [-0.49, 0.88, 3.7, 5.1, 6.1], "bonds_at_the_saddle": "N–H 1.34 Å, H–N 1.35 Å", "log10_prefactor": 12.8}, {"step": "NH3* → NH2* + H*", "values": "as above"}, {"step": "NH3* → NH3(g)", "rev-vdW-DF2": [1.69, 1.69, -1.3, 1.6, 3.6], "r²SCAN+rVV10": [1.84, 1.84, -3.0, 0.2, 2.5], "optB88-vdW": [1.72, 1.72, -1.6, 1.3, 3.4], "RPBE": [1.22, 1.22, 3.7, 5.7, 7.1], "log10_prefactor": 16.4}], "(CH3)3CN*": [{"step": "(CH3)3CN* → CH3C(CH2)(CH3)N* + H*", "values": "as above"}], "N(CH3)2*": [{"step": "N(CH3)2* → CH3NCH2* + H*", "values": "as above"}, {"step": "N(CH3)2* + NH3* → HN(CH3)2* + NH2*", "rev-vdW-DF2": [-0.35, 1.1, 1.5, 3.3, 4.6], "r²SCAN+rVV10": [-0.37, 1.15, 0.9, 2.9, 4.2], "optB88-vdW": [-0.35, 1.12, 1.2, 3.1, 4.4], "RPBE": [-0.29, 1.18, 0.6, 2.6, 4.0], "bonds_at_the_saddle": "N–H 1.31 Å, N–H 1.30 Å", "log10_prefactor": 13.0}]}, "the_precursor_alone": {"about": "One dose and purge of the precursor on the clean face at 400 °C, in rev-vdW-DF2's simulation.", "gases_given_off_less_taken_up_per_nm2": {"H2(g)": 22, "HCN(g)": 9.3, "Ta((CH3)3CN)(N(CH3)2)3(g)": -3.1, "CH3C(CH2)CH3(g)": 3.0}, "left_on_each_nm2": {"CH2CC*": 2.7, "CH*": 1.5, "C2*": 0.14, "H*": 0.11}, "one_of_its_routes": "Ta((CH3)3CN)(N(CH3)2)3(g) → TaN(s) + CH3C(CH2)CH3(g) + CH2CC* + 3 HCN(g) + 7 H2(g)", "steps": [{"step": "Ta((CH3)3CN)(N(CH3)2)3(g) → Ta((CH3)3CN)(N(CH3)2)3*", "values": "as above"}, {"step": "Ta((CH3)3CN)(N(CH3)2)3* → Ta((CH3)3CN)(N(CH3)2)2* + N(CH3)2*", "values": "as above"}, {"step": "Ta((CH3)3CN)(N(CH3)2)2* → Ta((CH3)3CN)(N(CH3)2)* + N(CH3)2*", "rev-vdW-DF2": [-0.06, 0.95, 3.3, 5.1, 6.4], "r²SCAN+rVV10": [0.0, 1.08, 2.0, 4.0, 5.4], "optB88-vdW": [-0.08, 0.93, 3.6, 5.3, 6.5], "RPBE": [-0.22, 0.65, 6.6, 7.8, 8.7], "bonds_at_the_saddle": "Ta–N 3.23 Å", "log10_prefactor": 13.5}, {"step": "Ta((CH3)3CN)(N(CH3)2)* → Ta((CH3)3CN)* + N(CH3)2*", "note": "Its top isn't a converged saddle, but is held where a learned potential's was.", "rev-vdW-DF2": [0.38, 0.6, 7.0, 8.1, 8.8], "r²SCAN+rVV10": [0.4, 0.66, 6.4, 7.6, 8.4], "optB88-vdW": [0.39, 0.67, 6.2, 7.4, 8.3], "RPBE": [0.38, 0.56, 7.5, 8.5, 9.1], "log10_prefactor": 13.4}, {"step": "Ta((CH3)3CN)* → Ta(CH3C(CH2)(CH3)N)* + H*", "rev-vdW-DF2": [-0.99, 0.31, 10.5, 10.9, 11.1], "r²SCAN+rVV10": [-1.06, 0.31, 10.5, 10.9, 11.2], "optB88-vdW": [-0.91, 0.42, 9.3, 9.9, 10.3], "RPBE": [-0.78, 0.49, 8.6, 9.3, 9.8], "bonds_at_the_saddle": "C–H 1.43 Å", "log10_prefactor": 13.6}, {"step": "Ta(CH3C(CH2)(CH3)N)* → Ta* + CH3C(CH2)(CH3)N*", "rev-vdW-DF2": [0.75, 1.16, 0.9, 3.0, 4.4], "r²SCAN+rVV10": [0.86, 1.2, 0.4, 2.6, 4.1], "optB88-vdW": [0.7, 1.14, 1.1, 3.1, 4.6], "RPBE": [0.8, 1.38, -1.5, 1.0, 2.8], "bonds_at_the_saddle": "Ta–N 3.17 Å", "log10_prefactor": 13.2}, {"step": "CH3C(CH2)(CH3)N* → CH3C(CH2)CH3* + N*", "values": "as above"}, {"step": "CH3C(CH2)CH3* → CH3C(CH2)CH3(g)", "values": "as above"}, {"step": "N(CH3)2* → CH3NCH2* + H*", "times": "3", "values": "as above"}, {"step": "CH3NCH2* → CH3NCH* + H*", "times": "3", "values": "as above"}, {"step": "CH3NCH* → CH2NCH* + H*", "times": "3", "values": "as above"}, {"step": "CH2NCH* → CH2NC* + H*", "times": "3", "values": "as above"}, {"step": "CH2NC* → CN* + CH2*", "times": "3", "values": "as above"}, {"step": "CH2* → CH* + H*", "values": "as above"}, {"step": "CH2* + CH* → CH2CH*", "rev-vdW-DF2": [0.55, 1.72, -5.7, -2.4, -0.1], "r²SCAN+rVV10": [0.57, 1.85, -7.1, -3.6, -1.1], "optB88-vdW": [0.64, 1.67, -5.2, -2.0, 0.2], "RPBE": [0.74, 1.65, -4.9, -1.8, 0.4], "bonds_at_the_saddle": "C–C 2.55 Å", "log10_prefactor": 12.7}, {"step": "CH2CH* → C2H2* + H*", "rev-vdW-DF2": [-0.9, 0.38, 9.9, 10.6, 11.0], "r²SCAN+rVV10": [-0.91, 0.44, 9.3, 10.0, 10.6], "optB88-vdW": [-0.94, 0.33, 10.5, 11.0, 11.4], "RPBE": [-0.94, 0.32, 10.6, 11.1, 11.5], "bonds_at_the_saddle": "C–H 1.74 Å", "log10_prefactor": 13.9}, {"step": "C2H2* → CHC* + H*", "rev-vdW-DF2": [0.04, 1.29, 1.2, 3.3, 4.9], "r²SCAN+rVV10": [0.06, 1.4, 0.0, 2.4, 4.0], "optB88-vdW": [0.06, 1.29, 1.2, 3.3, 4.9], "RPBE": [0.17, 1.41, -0.1, 2.3, 4.0], "bonds_at_the_saddle": "C–H 1.88 Å", "log10_prefactor": 14.7}, {"step": "CHC* → C2* + H*", "rev-vdW-DF2": [-0.42, 0.94, 4.3, 5.9, 7.0], "r²SCAN+rVV10": [-0.46, 0.95, 4.2, 5.8, 6.9], "optB88-vdW": [-0.46, 0.91, 4.6, 6.1, 7.2], "RPBE": [-0.35, 0.98, 3.8, 5.5, 6.7], "bonds_at_the_saddle": "C–H 1.67 Å", "log10_prefactor": 14.1}, {"step": "CN* + H* → HCN*", "times": "3", "values": "as above"}, {"step": "HCN* → HCN(g)", "times": "3", "values": "as above"}, {"step": "C2* + CH2* → CH2CC*", "rev-vdW-DF2": [0.0, 1.45, -2.7, 0.1, 2.0], "r²SCAN+rVV10": [0.1, 1.51, -3.3, -0.5, 1.5], "optB88-vdW": [0.0, 1.4, -2.2, 0.5, 2.3], "RPBE": [-0.12, 1.35, -1.7, 0.9, 2.7], "bonds_at_the_saddle": "C–C 2.32 Å", "log10_prefactor": 12.8}, {"step": "2 H* → H2(g)", "times": "7", "values": "as above"}, {"step": "Ta* → Ta(s)", "reaction_energy_eV": {"rev-vdW-DF2": -1.59, "r²SCAN+rVV10": -1.78, "optB88-vdW": -1.56, "RPBE": -1.72}}, {"step": "4/5 Ta(s) + N* → 1/5 Ta4N5(s)", "times": "5/4", "reaction_energy_eV": {"rev-vdW-DF2": -0.67, "r²SCAN+rVV10": -0.7, "optB88-vdW": -0.65, "RPBE": -0.39}}, {"step": "1/3 Ta4N5(s) → 2/3 Ta2N(s) + N*", "times": "3/4", "reaction_energy_eV": {"rev-vdW-DF2": 0.13, "r²SCAN+rVV10": 0.13, "optB88-vdW": 0.16, "RPBE": -0.11}}, {"step": "Ta2N(s) + N* → 2 TaN(s)", "times": "1/2", "reaction_energy_eV": {"rev-vdW-DF2": -0.68, "r²SCAN+rVV10": -0.75, "optB88-vdW": -0.69, "RPBE": -0.36}}]}, "by_thermodynamics": {"about": "Each reactant's most favourable overall reaction by itself or with the film, whatever its rate, among the calculated solids and this network's gases, by rev-vdW-DF2's free energy at 300 °C.", "Ta((CH3)3CN)(N(CH3)2)3": {"reaction": "14 TaN(s) + Ta((CH3)3CN)(N(CH3)2)3(g) → 3 Ta5N6(s) + 13/4 C(s) + 27/4 CH4(g)", "electronic energy, and free energy at 200, 300 and 400 °C with each gas at 1 bar, in eV": {"rev-vdW-DF2": [-6.38, -10.65, -11.39, -12.12], "r²SCAN+rVV10": [-6.6, -10.87, -11.61, -12.34], "optB88-vdW": [-6.59, -10.86, -11.6, -12.33], "RPBE": [-5.68, -9.94, -10.69, -11.41]}, "agreement": "The functionals agree on the sign at 300 °C, where they differ by up to 0.92 eV, or 8% of its mean size."}, "NH3": {"reaction": "5 TaN(s) + NH3(g) → Ta5N6(s) + 3/2 H2(g)", "electronic energy, and free energy at 200, 300 and 400 °C with each gas at 1 bar, in eV": {"rev-vdW-DF2": [-0.01, -0.57, -0.62, -0.67], "r²SCAN+rVV10": [0.12, -0.44, -0.49, -0.54], "optB88-vdW": [-0.15, -0.71, -0.76, -0.81], "RPBE": [0.42, -0.15, -0.19, -0.25]}, "agreement": "The functionals agree on the sign at 300 °C, where they differ by up to 0.57 eV, or 111% of its mean size."}, "H2": "none"}, "decomposition_in_the_gas": {"method": "Single points in Gaussian bases in our DFT code, on PBE0-D3(BJ) structures, for the single steps that a search with the learned potential OrbMol-v2 found likeliest. Saddles have transition-state theory's rates, and bonds that break without one a ceiling, from rejoining at every collision. The rates are for 10 Pa of the vapour in 100 Pa of N2, and are forward ones alone, so less is lost where the products rejoin. Surfaces, chains and routes of several steps aren't counted, and can be far faster. Against 5 measured rates of silanes' and aluminium alkyls' eliminations at high pressure, the rates were off by a mean factor of 18.1 in ωB97M-V, 19.8 in PBE0-D3(BJ) and 86.0 in r²SCAN-D4. As free-energy barriers, in ωB97M-V, 8 differences between them of over 0.2 eV (0.68 on average) were 29% off, and 100% had the right sign. So ωB97M-V missed our pass mark (tenfold, with differences under 50% off and 85% right in sign). No transition metal's rate was checked, nor the slowing at low pressure. These rates aren't in the simulation.", "Ta((CH3)3CN)(N(CH3)2)3": {"fastest_at_400_°C": "Ta((CH3)3CN)(N(CH3)2)3 → Ta((CH3)3CN)(CH3NCH2)(N(CH3)2) + HN(CH3)2", "log10 of a ceiling on the calculated channels' forward rate per second at 200, 300 and 400 °C": {"ωB97M-V": [-7.6, -3.8, -0.8], "PBE0-D3(BJ)": [-8.4, -4.2, -0.8], "r²SCAN-D4": [-7.3, -3.5, -0.3], "ωB97M(2)": [-7.4, -3.7, -0.9]}}, "NH3": {"fastest_at_400_°C": "NH3 → NH2 + H", "log10 of a ceiling on the calculated channels' forward rate per second at 200, 300 and 400 °C": {"ωB97M-V": [-38.2, -29.6, -23.6], "PBE0-D3(BJ)": [-36.8, -28.6, -22.7], "r²SCAN-D4": [-36.3, -28.1, -22.3], "ωB97M(2)": [-38.4, -29.8, -23.8], "CCSD(T)": [-37.9, -29.4, -23.5]}}, "H2": {"fastest_at_400_°C": "H2 → 2 H", "log10 of a ceiling on the calculated channels' forward rate per second at 200, 300 and 400 °C": {"ωB97M-V": [-39.8, -31.6, -25.8], "PBE0-D3(BJ)": [-38.0, -30.1, -24.5], "r²SCAN-D4": [-39.4, -31.3, -25.6], "ωB97M(2)": [-39.8, -31.6, -25.8], "CCSD(T)": [-40.2, -31.9, -26.1]}}}}, "simulated_growth": {"about": "Simulated every 25 °C. Growth is the metal's atoms a nm² in the last cycle, and counts from 0.15. It's unlimited, as in chemical vapour deposition, if it's over 30 or if a dose of the precursor by itself still deposits over a quarter as much after 200 to 1,900 s of it, on the shared steps, which lack any traps or routes that this cycle's add. That deposit may then still be changing, by tenfold or more. What one reactant deposits otherwise is named at about that share, and etching is a net loss of the metal. Such rates assume an endless supply of gas. Self-limited growth needn't be saturated, since the cycle may clear the residues that stop a reactant by itself. A window is where growth is self-limited, the metal's share of the deposit is within 9 at.% of the film's, the precursor doesn't go on depositing with its residues, and no foreign solid is named. One is named only if it's favoured at the end of every dose (in unlimited growth, of the precursor's), among the elements and the incomplete set of compounds, nearly all binary, that were calculated. The face also has to hold over one atom a nm² of each of its foreign elements, even if only in whole ligands, so a solid may be favoured within a window too. Of several, the one that gains most for each of its atoms is named, though another may be more stable. Where the cycles swing, and no solid passes that test in all of them, one that passes it in over half of them is named. All four functionals put every checked deposition from a halide, a carbonyl or RuO4 too far uphill, by about half of its enthalpy's mean size, so a lack of growth, or etching, may be false even where they agree.", "doubt": "On a nitride the model has only some of the states through which a real cycle may run, and the metal has to lose its halogens and organic ligands before it joins the film. That can decide the outcome, so a lack of growth may be false. In rev-vdW-DF2 a deposit of another composition grows at 250 °C, which doesn't count as the film. At 250 °C the solids gain 1.5 N for each Ta. At 275 °C in rev-vdW-DF2; 325 °C in r²SCAN+rVV10; 375 to 400 °C in optB88-vdW the deposit has over 1.25 N for each Ta, so it's partly or wholly a higher nitride, though within 9 at.% of TaN. The precursor's carbon has no sink in the model's main runs, so any that stays shuts the face, and limits the growth by assumption. A lack of deposition by the precursor alone, or a window's upper end, is therefore no sign that it's stable. In the other limit, if its carbon can also become graphite with no barrier, which may be too easy, the precursor alone first goes on depositing at 275 °C in rev-vdW-DF2. Only bare C atoms and chains become graphite, so any other fragments can jam the face, and delay that by over 100 K. At 250 °C in r²SCAN+rVV10 the cycles don't settle, but swing, and their mean is given. Such swings need the model's uniform layer, and may not be real. In rev-vdW-DF2 at 275 to 400 °C a dose converts or removes nearly all of the main solid in the one layer within reach, so with a deeper reach it might go on. Whether rev-vdW-DF2 has a window rests on which adsorbates are assumed to crowd each other.", "rev-vdW-DF2": {"outcomes": {"50 to 225 °C": "no growth of TaN", "250 °C": "self-limited growth, off the film's composition", "275 °C": "self-limited growth; a dose converts or removes nearly all of the main solid within reach, so the amounts may depend on that assumed depth", "300 °C": "self-limited growth, with solid C favoured; a dose converts or removes nearly all of the main solid within reach, so the amounts may depend on that assumed depth", "325 to 650 °C": "self-limited growth; a dose converts or removes nearly all of the main solid within reach, so the amounts may depend on that assumed depth"}, "°C": [100, 150, 200, 250, 300, 350, 400], "Ta in a cycle": [0, 0, 0.011, 0.92, 1.8, 2.6, 3.1], "N in a cycle": [0, 0, 0.017, 1.4, 2.1, 2.7, 3.2], "Ta from the precursor alone, with no sink for its carbon": [0, 0, 0.017, 0.0099, 0, 0, 0], "Ta from the precursor alone, if its residues can form solids, and its carbon graphite, with no barrier": [0, 0, 0.017, 0.039, 1.2, 2.5, 5.4], "earlier_cycles_that_did_grow_where_the_last_doesn't,_if_ten_or_more": {"225 °C": 15}, "C left in broken ligands by its first dose": [5.9, 6.2, 6.6, 6.3, 7.5, 8.7, 9.9], "at_225_°C_where_the_cycles_give_no_growth": {"left_on_each_nm2": {"CH3C(C)CH*": 3.8, "H*": 3.8, "NH*": 3.5, "CH3C(CH)CH*": 0.41}, "most_limiting_step": "Ta((CH3)3CN)N* → TaN* + (CH3)3CN*, in the dose and purge of NH3. Its barrier on the bare face is 1.17 eV. Made ten times faster both ways, it raises the growth a few cycles later from 0.015 to 0.026, the most of 44 tried that pile up no residue. Over the last 20 of 200 more cycles the mean growth is 0.074 with that haste, and 0.015 without."}}, "r²SCAN+rVV10": {"outcomes": {"50 to 275 °C": "no growth of TaN", "300 °C": "self-limited growth, off the film's composition", "325 °C": "self-limited growth", "350 to 650 °C": "self-limited growth; a dose converts or removes nearly all of the main solid within reach, so the amounts may depend on that assumed depth"}, "°C": [100, 150, 200, 250, 300, 350, 400], "Ta in a cycle": [0, 0, 0, 0.11, 0.98, 1.7, 3.8], "N in a cycle": [0.033, 0, 0, 0.17, 1.4, 2.0, 3.9], "Ta from the precursor alone, with no sink for its carbon": [0, 0, 0, 0.029, 0.019, 0, 0], "Ta from the precursor alone, if its residues can form solids, and its carbon graphite, with no barrier": [0, 0, 0, 0.029, 0.072, 1.7, 5.1], "earlier_cycles_that_did_grow_where_the_last_doesn't,_if_ten_or_more": {"275 °C": 14}, "where_the_layer_swings_from_cycle_to_cycle_so_that_the_last_ones'_mean_is_given": "250 °C", "C left in broken ligands by its first dose": [3.0, 6.5, 6.8, 6.9, 5.7, 8.5, 12], "at_275_°C_where_the_cycles_give_no_growth": {"left_on_each_nm2": {"H*": 4.0, "NH*": 3.1, "CH3C(CH)CH*": 2.1, "CH3C(C)CH*": 1.6}, "most_limiting_step": "N(CH3)2* → CH3NCH2* + H*, in the dose and purge of Ta((CH3)3CN)(N(CH3)2)3. Its barrier on the bare face is 1.02 eV. Made ten times faster both ways, it raises the growth a few cycles later from 0.1 to 0.15, the most of 48 tried that pile up no residue. Over the last 20 of 200 more cycles the mean growth is 0.18 with that haste, and 0.1 without."}}, "optB88-vdW": {"outcomes": {"50 to 175 °C": "no growth of TaN", "200 °C": "no growth of TaN, with solid C favoured", "225 °C": "no growth of TaN", "250 to 350 °C": "self-limited growth, off the film's composition", "375 to 650 °C": "self-limited growth; a dose converts or removes nearly all of the main solid within reach, so the amounts may depend on that assumed depth"}, "°C": [100, 150, 200, 250, 300, 350, 400], "Ta in a cycle": [0, 0, 0.083, 0.19, 1.7, 3.5, 4.1], "N in a cycle": [0, 0, 0.14, 0.32, 2.8, 5.1, 5.2], "Ta from the precursor alone, with no sink for its carbon": [0.0067, 0, 0.016, 0.024, 0, 0, 0], "Ta from the precursor alone, if its residues can form solids, and its carbon graphite, with no barrier": [0.0067, 0, 0.016, 0.15, 2.5, 12, 32], "earlier_cycles_that_did_grow_where_the_last_doesn't,_if_ten_or_more": {"225 °C": 29}, "C left in broken ligands by its first dose": [4.8, 6.3, 6.9, 5.2, 9.9, 14, 14], "at_225_°C_where_the_cycles_give_no_growth": {"left_on_each_nm2": {"H*": 3.8, "NH*": 3.0, "CH3C(C)CH*": 2.1, "CH2CC*": 1.8}, "most_limiting_step": "CH3* + H* → CH4*, in the dose and purge of H2. Its barrier on the bare face is 1.21 eV. Made ten times faster both ways, it raises the growth a few cycles later from 0.045 to 0.14, the most of 41 tried that pile up no residue. Over the last 20 of 200 more cycles the mean growth is 0.086 with that haste, and 0.029 without."}}, "RPBE": {"outcomes": {"50 to 75 °C": "no growth of TaN", "100 to 125 °C": "no growth of TaN, with solid TaC favoured", "150 to 300 °C": "no growth of TaN", "325 to 350 °C": "no growth of TaN; a dose converts or removes nearly all of the main solid within reach, so the amounts may depend on that assumed depth", "375 to 650 °C": "self-limited growth; a dose converts or removes nearly all of the main solid within reach, so the amounts may depend on that assumed depth"}, "°C": [100, 150, 200, 250, 300, 350, 400], "Ta in a cycle": [0, 0, 0, 0.0082, 0.026, 0.096, 0.27], "N in a cycle": [0, 0.02, 0, 0.013, 0.039, 0.099, 0.28], "Ta from the precursor alone, with no sink for its carbon": [0, 0, 0, 0, 0, 0, 0], "Ta from the precursor alone, if its residues can form solids, and its carbon graphite, with no barrier": [0, 0, 0, 0, 0, 0, 0], "C left in broken ligands by its first dose": [3.7, 5.9, 5.9, 2.9, 2.4, 2.4, 2.4], "at_350_°C_where_the_cycles_give_no_growth": {"left_on_each_nm2": {"N*": 3.6, "CN*": 1.1, "CH*": 0.63}, "most_limiting_step": "HCN* → HCN(g), in the dose and purge of H2. Its barrier on the bare face is 2.44 eV. Made ten times faster both ways, it raises the growth a few cycles later from 0.096 to 0.2, the most of 41 tried that pile up no residue. Over the last 20 of 200 more cycles the mean growth is 0.2 with that haste, and 0.096 without."}}, "rev-vdW-DF2, if every adsorbate crowds every other": {"50 to 175 °C": "no growth of TaN", "200 to 225 °C": "no growth of TaN, with solid C favoured", "250 to 275 °C": "self-limited growth, off the film's composition, with solid C favoured", "300 °C": "self-limited growth, with solid C favoured", "325 to 400 °C": "self-limited growth, with solid C favoured; a dose converts or removes nearly all of the main solid within reach, so the amounts may depend on that assumed depth", "425 to 650 °C": "self-limited growth; a dose converts or removes nearly all of the main solid within reach, so the amounts may depend on that assumed depth"}}, "one_simulated_cycle": {"about": "Cycle 5 of rev-vdW-DF2's simulation at 350 °C, on each nm². Only the largest amounts are given.", "doses": [{"dose": "Ta((CH3)3CN)(N(CH3)2)3", "gases_given_off_less_taken_up": {"H2(g)": 17, "HCN(g)": 9.3, "Ta((CH3)3CN)(N(CH3)2)3(g)": -2.6, "CH3C(CH2)CH3(g)": 2.6, "N2(g)": 0.0076}, "left_after_its_purge": {"N*": 3.6, "CH2CC*": 2.1, "CH*": 2.0, "H*": 0.7}, "change_in_solids": {"TaN(s)": 2.7, "Ta5N6(s)": -0.021}}, {"dose": "NH3", "gases_given_off_less_taken_up": {"H2(g)": 1000, "NH3(g)": -670, "N2(g)": 330, "HCN(g)": 1.2}, "left_after_its_purge": {"N*": 3.6, "CN*": 1.5, "CH2CC*": 1.2, "C2*": 0.94, "H*": 0.66, "CH*": 0.24}, "change_in_solids": {"TaN(s)": -8.0, "Ta5N6(s)": 1.4, "Ta3N5(s)": 0.15, "Ta4N5(s)": 0.083}}, {"dose": "H2", "gases_given_off_less_taken_up": {"H2(g)": -11, "CH4(g)": 4.5, "NH3(g)": 1.6, "C2H4(g)": 0.25, "N2(g)": 0.014}, "left_after_its_purge": {"N*": 3.6, "CN*": 1.5, "CH*": 0.74, "H*": 0.67}, "change_in_solids": {"TaN(s)": 7.2, "Ta5N6(s)": -1.3, "Ta3N5(s)": -0.15, "Ta4N5(s)": -0.071}}]}, "simulated_window_up_to_400_°C": {"rev-vdW-DF2": "275 and 325 to 400 °C", "r²SCAN+rVV10": "325 to 400 °C", "optB88-vdW": "375 to 400 °C", "RPBE": "375 to 400 °C", "agreement": "All have one, and share 375 to 400 °C.", "rev-vdW-DF2, if every adsorbate crowds every other": "none", "rev-vdW-DF2, if the steps whose tops weren't found have no barrier": "275 and 325 to 400 °C", "what the precursor's own deposition leaves of each window if its carbon can also become graphite with no barrier": {"rev-vdW-DF2": "none", "r²SCAN+rVV10": "none", "optB88-vdW": "none", "RPBE": "375 to 400 °C"}, "caveat": "Within rev-vdW-DF2's window, a long dose of the precursor by itself favours solid C. It might go on decomposing on that solid, which the model can't show, so a real window may end far lower.", "solids_within_a_cycle": "At 350 °C rev-vdW-DF2 favours solid C after Ta((CH3)3CN)(N(CH3)2)3, by 1.42 eV an atom; and C after NH3, by 0.58 eV an atom. The model keeps such atoms on top, for another dose to remove, so a real film may be less pure, or that solid.", "self-limited growth, without the window's other conditions": {"rev-vdW-DF2": "250 to 400 °C", "r²SCAN+rVV10": "300 to 400 °C", "optB88-vdW": "250 to 400 °C", "RPBE": "375 to 400 °C"}}}